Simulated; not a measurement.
{"formula": "Sr2YMn2GaO7", "space_group": "Ima2", "property": "altermagnetism and spin splitting", "method": {"name": "r²SCAN+U (U = 1.7 eV on Mn)", "program": "dft", "known_error": "Its classing of a given order agreed with a second analysis for all 137 antiferromagnets in our tests, so it is as sure as the calculated order and structure."}, "notes": ["The remaining notes are on the crystal's structure and ground state.", "In our tests on oxides of divalent Mn or Ni, the gap in r²SCAN with a U was mostly too narrow, by up to 1.8 eV.", "r²SCAN+U can choose the wrong magnetic order, or give one to a crystal that really has none."], "structure": {"cell": {"a": 22.197, "b": 5.823, "c": 5.645}, "sites": [["Sr", "8c", 0.1531, 0.0283, 0], ["Y", "4a", 0, 0, 0.0041], ["Mn", "8c", 0.0808, 0.5039, 0.01], ["Ga", "4b", 0.25, 0.5764, 0.9761], ["O", "4b", 0.25, 0.6449, 0.6474], ["O", "8c", 0.0638, 0.2083, 0.2234], ["O", "8c", 0.0701, 0.7014, 0.3095], ["O", "8c", 0.1774, 0.0578, 0.5368]], "relaxed_in": "r²SCAN+U (U = 1.7 eV on Mn)", "starting_structure": "a calculated one from the Materials Project"}, "values": {"is_altermagnet": false, "largest_spin_moment_within_a_sphere_μB": 4.01, "best_other_order_less_best_altermagnet_meV_per_magnetic_atom": -1.0}, "ground_state": {"method": "r²SCAN+U", "program": "dft", "energy_above_hull_meV_per_atom": 43, "magnetic_order": "antiferromagnetic"}, "notes_on_the_results": {"notes": ["In the calculated order, spins are opposed in all of the Mn–Mn pairs at 3.59 Å and in all at 4.02 Å. The real crystal's pattern can be another.", "It isn't an altermagnet, since a translation takes one spin's atoms to the other's, which makes the two spins' bands the same at every k-point. Of the orders that were searched, the best altermagnet lies 1 meV per Mn higher. That compares the best order of each sort on the structure and k-points of the search's rougher runs, and so leaves out what each gains by relaxing. The two oppose about the same shares of the near pairs of spins, so a list of orders by those shares may show them as one."]}}